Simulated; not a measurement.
{"formula": "Mg2(AsO4)F", "space_group": "Cc", "property": "electric field gradients and quadrupole couplings", "method": {"name": "r²SCAN", "program": "dft", "known_error": "In our tests on 74 crystals, 83 quadrupole couplings of various elements lay typically 10% from the measured ones, and within 25% four times in five, though small ones can be far off."}, "notes": ["The gradients are for atoms at rest. Vzz is the tensor's principal value of largest size. A coupling is the size of eQVzz/h, for the isotope's tabulated quadrupole moment Q (Stone, IAEA, INDC(NDS)-0833, 2021). A site's number counts its element's sites in the structure's order.", "The remaining notes are on the crystal's structure and ground state.", "The gap in r²SCAN is typically 20 to 30% too narrow, by our tests."], "caution": "Some of these results are doubtful; see the notes after them.", "structure": {"cell": {"a": 12.986, "b": 6.497, "c": 9.868, "beta": 116.37}, "sites": [["Mg", "4a", 0, 0.1089, 0], ["Mg", "4a", 0.0879, 0.2513, 0.344], ["Mg", "4a", 0.2034, 0.2909, 0.8787], ["Mg", "4a", 0.3091, 0.1168, 0.2389], ["As", "4a", 0.3185, 0.3903, 0.6727], ["As", "4a", 0.4697, 0.1002, 0.058], ["O", "4a", 0.0142, 0.1993, 0.4907], ["O", "4a", 0.0681, 0.4585, 0.7333], ["O", "4a", 0.2144, 0.4453, 0.4985], ["O", "4a", 0.2738, 0.1883, 0.7412], ["O", "4a", 0.3411, 0.4188, 0.2981], ["O", "4a", 0.3425, 0.1556, 0.0604], ["O", "4a", 0.4403, 0.3374, 0.6604], ["O", "4a", 0.452, 0.0942, 0.4368], ["F", "4a", 0.1111, 0.0734, 0.9058], ["F", "4a", 0.1495, 0.1596, 0.1987]], "relaxed_in": "r²SCAN", "starting_structure": "a guess, made by putting other elements into another crystal's structure, and relaxing or resizing it with learned potentials"}, "values": {"sites": {"Mg1": {"Vzz_1e21_V_per_m2": -1.54, "asymmetry": 0.27, "isotope": "25Mg", "quadrupole_coupling_size_MHz": 7.4, "highest_NQR_line_MHz": 2.19}, "Mg2": {"Vzz_1e21_V_per_m2": 1.69, "asymmetry": 0.3, "isotope": "25Mg", "quadrupole_coupling_size_MHz": 8.13, "highest_NQR_line_MHz": 2.4}, "Mg3": {"Vzz_1e21_V_per_m2": -1.1, "asymmetry": 0.76, "isotope": "25Mg", "quadrupole_coupling_size_MHz": 5.31, "highest_NQR_line_MHz": 1.46}, "Mg4": {"Vzz_1e21_V_per_m2": -1.0, "asymmetry": 0.72, "isotope": "25Mg", "quadrupole_coupling_size_MHz": 4.81, "highest_NQR_line_MHz": 1.33}, "As1": {"Vzz_1e21_V_per_m2": 2.54, "asymmetry": 0.34, "Vzz_axis": "at 81° to its shortest bond (to O)", "isotope": "75As", "quadrupole_coupling_size_MHz": 19.1, "highest_NQR_line_MHz": 9.73}, "As2": {"Vzz_1e21_V_per_m2": -2.02, "asymmetry": 0.96, "Vzz_axis": "at 21° to its shortest bond (to O)", "isotope": "75As", "quadrupole_coupling_size_MHz": 15.2, "highest_NQR_line_MHz": 8.68}, "O1": {"Vzz_1e21_V_per_m2": 12.3, "asymmetry": 0.32, "isotope": "17O", "quadrupole_coupling_size_MHz": 7.62, "highest_NQR_line_MHz": 2.24}, "O2": {"Vzz_1e21_V_per_m2": 13.0, "asymmetry": 0.25, "isotope": "17O", "quadrupole_coupling_size_MHz": 8.04, "highest_NQR_line_MHz": 2.38}, "O3": {"Vzz_1e21_V_per_m2": 12.3, "asymmetry": 0.35, "isotope": "17O", "quadrupole_coupling_size_MHz": 7.59, "highest_NQR_line_MHz": 2.23}, "O4": {"Vzz_1e21_V_per_m2": 12.2, "asymmetry": 0.41, "isotope": "17O", "quadrupole_coupling_size_MHz": 7.57, "highest_NQR_line_MHz": 2.2}, "O5": {"Vzz_1e21_V_per_m2": 12.7, "asymmetry": 0.13, "isotope": "17O", "quadrupole_coupling_size_MHz": 7.84, "highest_NQR_line_MHz": 2.35}, "O6": {"Vzz_1e21_V_per_m2": 12.6, "asymmetry": 0.23, "isotope": "17O", "quadrupole_coupling_size_MHz": 7.8, "highest_NQR_line_MHz": 2.32}, "O7": {"Vzz_1e21_V_per_m2": 12.5, "asymmetry": 0.26, "isotope": "17O", "quadrupole_coupling_size_MHz": 7.76, "highest_NQR_line_MHz": 2.3}, "O8": {"Vzz_1e21_V_per_m2": 12.5, "asymmetry": 0.28, "isotope": "17O", "quadrupole_coupling_size_MHz": 7.76, "highest_NQR_line_MHz": 2.29}, "F1": {"Vzz_1e21_V_per_m2": -4.37, "asymmetry": 0.19}, "F2": {"Vzz_1e21_V_per_m2": -5.41, "asymmetry": 0.18}}}, "ground_state": {"method": "r²SCAN", "program": "dft", "energy_above_hull_meV_per_atom": 0, "magnetic_order": "none"}, "notes_on_the_results": {"notes": ["By Löwdin's projections, As1's p orbital along the axis of Vzz holds 0.67 electrons, and the two across it 0.67 each on average; As2's p orbital along the axis of Vzz holds 0.67 electrons, and the two across it 0.67 each on average. These counts move charge from anions to cations, so they compare only between sites with like neighbours, and to about 0.03 electron. In our tests an imbalance of under 0.2 electron followed the gradient poorly.", "Where the asymmetry is near 1, Vzz's sign and axis say little."]}, "run_times": {"this_property": ["r²SCAN single point with electric field gradients (32 atoms, 120 k-points): 22 s on 16 vCPUs (AMD EPYC).", "r²SCAN single point (32 atoms, 120 k-points): 22 s on 16 vCPUs (AMD EPYC).", "Together these used 12 vCPU-minutes."]}}